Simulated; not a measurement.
{"material": "amorphous Hf₅₄Al₄₆ oxynitride with 50% N", "nominal_atomic_percent": {"Al": 19.04, "Hf": 22.35, "N": 29.3, "O": 29.3}, "how_its_cells_were_made": "The learned potential PET-MAD-S 1.6 cooled 6 melts of about 99 atoms (starting temperature 4300 to 4400 K) at 94 to 97 K/ps, with its pressure corrected to DFT's, to 45% of their starting temperature, and then to 300 K in a few ps. VASP, in r²SCAN+rVV10 without spin, then relaxed each glass's atoms and volume at 0 K. Springs kept the hot anions from pairing. So fast a quench leaves more disorder than a real glass has, and the composition may really crystallise or unmix.", "cell": "Number 5 of 6. One cell's values scatter about the glass's.", "atoms_in_the_cell": {"Al": 19, "Hf": 22, "N": 29, "O": 29}, "structure": {"method": "A learned potential's quench, last relaxed in r²SCAN+rVV10 by our DFT code.", "cubic_cell_side_angstrom": 10.581, "positions_angstrom": {"Al": [[10.19, 6.54, 0.18], [0.21, 8.1, 2.85], [9.35, 5.5, 8.41], [8.33, 8.71, 0.88], [7.55, 5.0, 0.17], [2.51, 7.09, 4.69], [3.63, 7.36, 9.88], [6.12, 9.44, 9.66], [4.29, 4.76, 4.42], [3.81, 6.52, 6.87], [6.86, 0.52, 1.73], [5.88, 3.2, 1.03], [5.53, 3.08, 6.09], [8.87, 8.12, 8.3], [8.49, 10.18, 3.47], [8.07, 7.46, 3.47], [7.47, 2.7, 8.57], [7.75, 0.79, 5.88], [0.0, 10.5, 1.1]], "Hf": [[3.57, 9.81, 6.88], [4.83, 1.36, 9.18], [10.21, 3.17, 0.48], [1.19, 8.62, 9.03], [5.49, 6.56, 1.37], [7.5, 3.94, 3.37], [1.61, 1.09, 8.71], [5.06, 1.39, 3.84], [5.02, 4.55, 9.15], [7.08, 5.73, 6.19], [0.06, 9.82, 5.63], [10.34, 5.0, 3.83], [9.84, 3.29, 6.61], [8.86, 0.26, 8.94], [2.67, 2.19, 1.02], [5.77, 9.05, 4.9], [2.36, 3.45, 6.19], [1.68, 5.18, 8.96], [2.5, 5.62, 1.84], [3.86, 9.86, 0.93], [0.09, 1.92, 3.59], [2.67, 10.01, 3.67]], "N": [[9.84, 7.83, 1.3], [0.64, 3.45, 4.91], [8.67, 10.45, 1.59], [9.24, 5.04, 10.28], [6.07, 4.51, 4.89], [7.91, 8.97, 9.62], [9.57, 3.53, 2.6], [1.21, 6.52, 3.29], [4.4, 2.99, 10.56], [5.67, 0.08, 0.41], [1.58, 9.85, 7.4], [5.69, 2.99, 7.9], [2.95, 5.47, 5.55], [6.58, 4.84, 1.76], [2.73, 7.02, 8.34], [4.19, 10.53, 5.04], [6.58, 10.26, 3.44], [9.23, 0.8, 4.7], [3.83, 5.81, 0.21], [10.34, 7.18, 9.0], [3.97, 2.93, 5.0], [4.0, 7.98, 5.76], [0.16, 10.37, 9.8], [0.6, 1.62, 1.56], [0.28, 4.74, 7.6], [3.54, 0.86, 2.41], [9.4, 8.65, 4.07], [2.97, 0.65, 10.21], [6.5, 2.24, 2.42]], "O": [[1.37, 3.09, 9.95], [6.9, 3.47, 10.14], [0.87, 2.16, 7.18], [4.25, 5.85, 2.99], [7.11, 7.82, 1.94], [1.03, 9.62, 2.31], [6.9, 9.88, 6.24], [8.19, 4.2, 7.76], [8.35, 6.72, 7.44], [2.3, 3.78, 2.29], [1.1, 5.6, 0.37], [5.41, 5.86, 7.38], [6.58, 1.93, 5.28], [6.35, 6.01, 10.01], [8.56, 1.66, 7.26], [8.77, 4.51, 5.26], [1.49, 8.58, 4.83], [5.06, 8.2, 10.52], [9.42, 9.55, 7.35], [3.39, 1.31, 7.63], [6.92, 0.95, 9.01], [4.89, 9.79, 8.41], [6.91, 7.27, 4.85], [2.47, 8.48, 0.01], [8.6, 5.85, 3.25], [9.14, 2.19, 9.72], [3.17, 4.22, 8.06], [1.29, 0.6, 4.68], [3.76, 8.61, 2.64]]}}, "density": {"method": "The volume that VASP's r²SCAN+rVV10 gave after the learned potential's quench.", "known_error": "It was 4% from the measured density (root mean square) in 45 oxide glasses and dense films.", "g_per_cm3": 7.44}, "thermal_conductivity": {"method": "Calculated by the harmonic theory of Allen and Feldman, in r²SCAN+rVV10 without spin, by our plane-wave PAW DFT code. That relaxed the cell's atoms again at its volume, to 0.003 eV/Å, and found its force constants by perturbation theory, at 500 eV and Γ. They were interpolated to 4×4×4 wavevectors, with the long-ranged forces of the Born charges. A mode's diffusivity sums its couplings to the others by the heat flux, and we gave that sum's delta function a Gaussian's standard deviation of 1.4 meV, which is four spacings of the lower half of the modes. The modes have Bose–Einstein statistics, and the structure is frozen at every temperature. Anharmonicity, the long free paths of sound waves, any electrons' heat and a film's interfaces are left out.", "known_error": "It usually reads low, and it failed its check on films. For about 55 bulk oxide glasses at room temperature, it gave a median 0.8 of the measured value, and 0.65 to 1.1 for eight in ten. About a quarter of those were measured as diffusivities, which we multiplied by our own heat capacities. For 19 oxide and nitride films the median was 0.8 too, but that range was 0.5 to 1.6, and it predicted the changes between one laboratory's films no better than assuming none. In–Zn and In–Ga–Zn oxides read 0.45 to 0.75, and no oxide of Hf or Zr could be checked. Other temperatures are nearly unchecked, and the cold values can be much lower still, as Si₃N₄'s was at 100 K.", "at_300_k_w_per_m_k": 0.819, "along_x_y_and_z_at_300_k_w_per_m_k": [0.81, 0.856, 0.79], "by_temperature_w_per_m_k": {"100 K": 0.357, "150 K": 0.512, "200 K": 0.642, "250 K": 0.743, "300 K": 0.819, "400 K": 0.917, "500 K": 0.974, "600 K": 1.01}}, "dielectric_response": {"method": "Perturbation theory in r²SCAN+rVV10 by our DFT code, on a shifted 2×2×2 mesh, with the ions' part from the harmonic modes at Γ. One soft mode can dominate that part in a cell.", "known_error": "These weren't themselves checked against measurements. In 356 oxide cells both constants were a median 2% above those of a method in VASP, whose static constant erred by about 25% against measured oxides. That one was 1.6 to 1.8 times too high for five of nine films with much La or Zr, and only 0.4 to 0.6 of the four highest measured constants, those of Nb₂O₅, SrTa₂O₆, LaLuO₃ and a bismuth borate.", "electronic_dielectric_constant": 4.98, "static_dielectric_constant": 23.5, "mean_born_charges_e": {"Al": 2.78, "Hf": 4.75, "N": -2.94, "O": -2.48}}, "run_times": ["r²SCAN+rVV10 relaxation, perturbation theory with a field and Allen–Feldman sums in our DFT code (99 atoms): 656 s on 16 vCPUs (AMD EPYC)."]}